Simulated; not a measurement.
{"formula": "Sr2CrPuO6", "space_group": "P-1", "property": "orbital make-up of the electronic states", "method": {"name": "r²SCAN+U (U = 1 eV on Cr and 1 eV on Pu), with Löwdin's projections of the states", "program": "dft", "known_error": "We haven't tested it with a U on an f shell, and without a U another choice of orbitals often changes a share by 10 to 60% of itself, and typically moves a centre by 0.1 eV, or by 0.3 for an early metal's d and 0.7 for a metal's p."}, "notes": ["The DFT code projects the states on free atoms' orbitals, made orthogonal by Löwdin's method, and our own script averages over energy, so counts and shares are approximate.", "A shell's centre is the mean energy of the middle 80% of its filled states, over all its element's atoms, and its marks are the means around their 10% and 90% points. Its count includes its share of the bonds, so a formally empty shell has one too.", "What a shell has below the lowest energy that is counted, as in the 2s bands of N, O and F, is left out, so its count can be short.", "Energies are from the valence-band top, and states are counted down to −12 eV. A shell may have gaps between its marks, so its centre is a mean and needn't be a level. Weight in a distant band can pull a mark far out, and the centre too.", "The U lowers the filled states of the shell that it acts on and raises the empty ones, so these figures depend on its size.", "In reality the 5f states of Pu are much changed by spin–orbit coupling and by correlation, which are left out, so their figures are only a rough guide.", "The shares of the highest filled and the lowest empty state are means over any states that are degenerate with them. Those within 0.3 eV can differ, since a flatter band nearby can outweigh that state.", "The rest of the states lies in shells that aren't named, such as most elements' outer s, or in no orbital, as between the atoms. Most metals' empty p shells aren't projected on, so their neighbours' counts and shares take in part of that weight.", "The empty d shell of Sr is projected on for the shares, and not for the counts.", "The d shells of Sr and Pu are wide enough to take in part of the neighbours' states, so their weight in the filled states can be too high.", "The remaining notes are on the crystal's structure and ground state.", "In our tests on oxides, the gap in r²SCAN with a U missed measured ones by 0.5 eV on average, and was about as often too wide as too narrow.", "r²SCAN+U can choose the wrong magnetic order, or give one to a crystal that really has none."], "caution": "The crystal's structure or ground state is in some doubt; see the notes after the results.", "structure": {"cell": {"a": 5.678, "b": 5.693, "c": 5.74, "alpha": 119.19, "beta": 119.58, "gamma": 90.12}, "sites": [["Sr", "2i", 0.2475, 0.7583, 0.5023], ["Cr", "1a", 0, 0, 0], ["Pu", "1e", 0.5, 0.5, 0], ["O", "2i", 0.2116, 0.3118, 0.0391], ["O", "2i", 0.2171, 0.2162, 0.4812], ["O", "2i", 0.294, 0.8094, 0.0014]], "relaxed_in": "r²SCAN+U (U = 1 eV on Cr and 1 eV on Pu)", "starting_structure": "a calculated one from the Alexandria database"}, "values": {"filled_shells": {"Cr 3d": {"electrons_per_atom": 4.1, "centre_eV": -2.22, "lower_mark_eV": -4.6, "upper_mark_eV": -0.3}, "Pu 6d": {"electrons_per_atom": 1.7, "centre_eV": -3.83, "lower_mark_eV": -4.8, "upper_mark_eV": -2.3}, "Pu 5f": {"electrons_per_atom": 4.7, "centre_eV": -2.04, "lower_mark_eV": -3.8, "upper_mark_eV": -0.6}, "O 2p": {"electrons_per_atom": 4.9, "centre_eV": -2.93, "lower_mark_eV": -4.6, "upper_mark_eV": -1.2}}, "shares_within_0.3_eV_of_the_valence_band_top_percent": {"Cr 3d": 52, "O 2p": 31, "Pu 5f": 11, "Sr 4d": 2, "Pu 6d": 1, "the rest": 3}, "shares_within_0.3_eV_of_the_conduction_band_bottom_percent": {"Pu 5f": 78, "O 2p": 12, "Cr 3d": 5, "Sr 4d": 1, "the rest": 3}, "shares_of_the_highest_filled_state_percent": {"Cr 3d": 58, "O 2p": 38, "Sr 4d": 2, "the rest": 3}, "shares_of_the_lowest_empty_state_percent": {"Pu 5f": 92, "O 2p": 6, "Sr 4d": 1, "the rest": 1}}, "ground_state": {"method": "r²SCAN+U", "program": "dft", "energy_above_hull_meV_per_atom": 28, "magnetic_order": "antiferromagnetic"}, "notes_on_the_results": {"notes": ["The remaining notes are on the crystal's structure and ground state.", "The crystal's relaxation began in space group C2/m with 10 atoms in the primitive cell, and didn't keep that symmetry.", "The ground state's moments on plutonium are the spins alone, without the orbital moments that spin–orbit coupling brings. The real moments on plutonium, and their order, may be quite different, or they may vanish.", "Against the structure on which the magnetic orders were first compared, the lowest one's relaxation strains the crystal by up to 1.4% and shifts atoms by up to 0.18 Å.", "The electrons with a U may settle in several states, and this is the lowest that a search found in this cell. An order of f orbitals can distort a crystal far more here than it really does."]}, "run_times": {"this_property": ["r²SCAN+U single point with density of states, 2 runs (20 atoms, 75 k-points, 700-point k-mesh for the density of states, spin-polarised): 3.8 to 5.1 min each on 16 vCPUs (Intel Xeon).", "Of these, the runs added for the analysis of the shells (methods run: r²SCAN+U) used 60 vCPU-minutes.", "Of these, the runs added for the analysis of the band edges (methods run: r²SCAN+U) used 82 vCPU-minutes.", "A calculation may also rest on runs that weren't added for it."]}}